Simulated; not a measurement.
{"formula": "NiCr2O4", "space_group": "Cm", "property": "relaxed structure and ground state", "method": {"name": "r²SCANh", "program": "dft", "in_general": "The crystal is relaxed with density functional theory in a plane-wave PAW code, using r²SCANh, a hybrid of r²SCAN with a tenth of exact exchange, with spin. DFT starts from a learned potential's guess (PET-MAD or PET-OMat) where that lies near the starting structure, and from the starting structure too where the guess goes far. A few collinear magnetic orders are tried wherever a moment survives, and the relaxation keeps the starting symmetry unless such an order lowers it. All this is at 0 K, for perfectly ordered crystals, without zero-point energy, spin–orbit coupling, a Hubbard U or long-range dispersion forces. Here r²SCAN relaxes each crystal first and searches its magnetic orders. r²SCANh then relaxes it again on a coarser k-mesh, and its energy is corrected to the usual mesh by the change that r²SCAN shows between the two. That leaves an error of about 2 meV per atom in an insulator, and up to 20 in a metal. Where both functionals give a crystal no moments and a gap of over 0.15 eV, and r²SCAN shows that the coarser mesh displaces its structure, that is corrected in the same way.", "caveats": ["Elemental Ni's magnetic order and energy are in doubt, since its d orbitals have several states. In our tests in HSE06, a ferromagnet of lower symmetry lay 0.05 eV per atom below the cubic one that was compared."]}, "notes": ["Elemental Ni's magnetic order and energy are in doubt, since its d orbitals have several states. In our tests in HSE06, a ferromagnet of lower symmetry lay 0.05 eV per atom below the cubic one that was compared."], "structure": {"cell": {"a": 10.012, "b": 5.859, "c": 6.042, "beta": 126.51}, "sites": [["Ni", "2a", 0, 0, 0], ["Ni", "2a", 0.2701, 0, 0.773], ["Cr", "2a", 0.6332, 0, 0.386], ["Cr", "2a", 0.6361, 0, 0.8891], ["Cr", "4b", 0.3844, 0.2506, 0.3868], ["O", "2a", 0.3894, 0, 0.1745], ["O", "2a", 0.3908, 0, 0.6109], ["O", "2a", 0.8792, 0, 0.5999], ["O", "2a", 0.8803, 0, 0.1641], ["O", "4b", 0.1303, 0.275, 0.6335], ["O", "4b", 0.1375, 0.2765, 0.1406]], "relaxed_in": "r²SCANh", "starting_structure": "a measured one from the Crystallography Open Database", "before_relaxation": {"space_group": "Fd-3m", "origin_choice": 2, "cell": {"a": 8.309}, "sites": [["Ni", "8a", 0.125, 0.125, 0.125], ["Cr", "16d", 0.5, 0.5, 0.5], ["O", "32e", 0.2615, 0.2615, 0.2615]]}}, "values": {"volume_Å3_per_atom": 10.17, "density_g_per_cm3": 5.29, "formation_energy_eV_per_atom": -2.198, "band_gap_eV": 2.84, "least_direct_gap_eV": 2.88, "magnetic_order": "antiferromagnetic", "net_spin_moment_μB_per_formula_unit": 0.0, "largest_atomic_spin_moment_μB": 2.42}, "measured": ["Measured at 302 K, in space group Fd-3m: a = 8.309 Å (Ueno et al., Acta Crystallographica C, 1999; COD 2009226). The relaxed volume is 0.7% smaller. The relaxed crystal is less symmetric than the measured one: its cell's shape differs by strains of up to 3.1%, and its atoms are displaced by up to 0.09 Å."], "notes_on_the_results": {"notes": ["Relaxed NiCr₂O₄: space group Cm, which is within 0.1 Å of space group Imma, 14 atoms in the primitive cell, 10.17 Å³ per atom, 5.29 g/cm³", "The crystal began in space group Fd-3m with 14 atoms in the primitive cell, and lost some of that symmetry.", "Neighbours: Ni1 and Ni2 have 4 O at 1.96 to 1.97 Å [NiO₄ tetrahedron, angles 105 to 121°]. Cr1, Cr2 and Cr3 have 6 O at 1.97 to 2.01 Å [CrO₆ octahedron, angles 82 to 98°]. O1, O2, O3, O4, O5 and O6 have 1 Ni at 1.96 to 1.97 Å and 3 Cr at 1.97 to 2.01 Å. The shortest Cr–Cr distance is 2.89 Å, Ni–Cr 3.29 Å and Ni–Ni 3.46 Å.", "Formation energy: −2.198 eV per atom, from ferromagnetic fcc Ni (space group Fm-3m), antiferromagnetic bcc Cr (space group Im-3m) and O₂ molecules.", "Magnetism: undecided, since the states that were compared may fill their orbitals differently. The results here are for the one that ends lowest, which is antiferromagnetic, with no net moment. That doubt is from r²SCAN's search. Spins are opposed in all of the Cr1–Cr3 pairs at 2.90 Å and in all of the Cr2–Cr3 pairs at 2.91 Å. The moments within atomic spheres, whose radii are about 0.4 of each atom's shortest bond and so grow with it, are Ni2 ±1.65, Ni1 ±1.66, Cr3 ±2.42, Cr2 ±2.42, Cr1 ±2.41, O5 ±0.05, O6 ±0.05, O1 ±0.03, O4 ±0.04 μB. r²SCAN searched the magnetic orders from 20 collinear starts, and its best with opposed spins was then relaxed in r²SCANh, as were parallel spins. In r²SCANh it lies 53 meV per Ni or Cr atom below them.", "r²SCAN had relaxed the crystal to 10.16 Å³ per atom.", "Band gap (r²SCANh): 2.84 eV, indirect. The least direct gap is 2.88 eV. That is in the zone of the magnetic cell, which is twice as large as the crystal's primitive cell and folds its bands. On this structure r²SCAN's gap is 1.11 eV, and its least direct gap is 1.17 eV."]}, "run_times": {"this_calculation": ["r²SCAN single point, 10 runs (14 atoms, spin-polarised): from 12 s (5×5×5 k-mesh, light settings) to 47 s (9×9×9 k-mesh) on 4 vCPUs (Intel Xeon), summing to 3.6 min.", "r²SCAN relaxation, 3 runs (spin-polarised): from 45 s (14 atoms, 7×7×7 k-mesh, 5 steps) to 89 s (28 atoms, 36 k-points, 7 steps) on 16 vCPUs, summing to 3.3 min.", "r²SCAN relaxation (14 atoms, 4×4×4 k-mesh, spin-polarised, 6 steps): 76 s on 4 vCPUs (Intel Xeon).", "r²SCAN single point, 12 runs: from 7 s (14 atoms, 5×5×5 k-mesh, light settings) to 81 s (28 atoms, 32 k-points, spin-polarised) on 4 vCPUs (Intel Xeon), summing to 6.1 min.", "r²SCAN single point, 14 runs (spin-polarised): from 9 s (28 atoms, 64 k-points, light settings) to 1.9 min (28 atoms, 256 k-points) on 16 vCPUs, summing to 6.8 min.", "r²SCAN relaxation, 6 runs (spin-polarised): from 12 s (14 atoms, 5×5×5 k-mesh, 8 steps) to 2.2 min (28 atoms, 36 k-points, 15 steps) on 16 vCPUs, summing to 5.5 min.", "r²SCANh single point (28 atoms, 32 k-points, spin-polarised): 2.2 min on 16 vCPUs (AMD EPYC).", "r²SCANh single point (28 atoms, 32 k-points, spin-polarised): 79 s on 32 vCPUs (Intel Xeon).", "PBEsol+U single point, 4 runs (28 atoms, 15 k-points, spin-polarised): 12 to 29 s each on 4 vCPUs, summing to 76 s.", "PBEsol+U search for the lowest filling of the orbitals, 2 runs (28 atoms, 15 k-points, spin-polarised, light settings): 2.4 to 2.5 min each on 4 vCPUs (AMD EPYC).", "r²SCANh single point (28 atoms, 32 k-points, spin-polarised): 8.0 min on 16 vCPUs (AMD EPYC).", "r²SCANh single point (28 atoms, 32 k-points, spin-polarised): 7.0 min on 32 vCPUs (Intel Xeon).", "r²SCANh relaxation (28 atoms, 32 k-points, spin-polarised, 6 steps): 12 min on 16 vCPUs (Intel Xeon).", "r²SCANh relaxation (28 atoms, 32 k-points, spin-polarised, 5 steps): 2.1 min on 32 vCPUs (AMD EPYC).", "r²SCAN single point with band energies, 2 runs (28 atoms, 147 k-points, spin-polarised): 44 s (bands at 33 k-points) and 83 s (bands at 88 k-points) on 16 vCPUs (AMD EPYC).", "r²SCANh single point with band energies (28 atoms, 24 k-points, bands at 5 k-points, spin-polarised): 1.8 min on 16 vCPUs (AMD EPYC).", "Together these used 18 vCPU-hours."]}}